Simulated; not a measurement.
{"formula": "TiS3", "space_group": "Cmcm", "property": "band gap under pressure", "method": {"name": "r²SCAN+rVV10, from cells of slightly less and more volume with the shape and atoms relaxed, at 0 K", "program": "dft", "known_error": "In our tests of r²SCAN on nine mostly stiff crystals without moments, the gap's dE/d ln V was on average 1.0 eV from the measured one and its dE/dP 7 meV per GPa, though a soft crystal's error per GPa can be many times that."}, "notes": ["Its molecules, chains or layers are only weakly bound to one another, so the modulus, and any slope per GPa, is rough."], "caution": "Some of these results are doubtful; see the notes after them.", "values": {"gap_slope_with_pressure_meV_per_GPa": -18.4, "gap_slope_with_log_volume_eV": 0.67, "least_direct_gap_slope_with_log_volume_eV": 0.67, "hydrostatic_bulk_modulus_GPa": 36.6}, "structure": {"cell": {"a": 4.993, "b": 17.749, "c": 3.404}, "sites": [["Ti", "4c", 0, 0.175, 0.25], ["S", "4c", 0, 0.7253, 0.25], ["S", "8g", 0.204, 0.9095, 0.25]], "relaxed_in": "r²SCAN+rVV10", "starting_structure": "a calculated one from the Alexandria database"}, "ground_state": {"method": "r²SCAN+rVV10", "program": "dft", "energy_above_hull_meV_per_atom": 5, "band_gap_eV": 0.4, "magnetic_order": "none"}, "notes_on_the_results": {"notes": ["With 1% less and more volume (steps of 0.01 in ln V), and the shape and atoms relaxed, the pressure changes by +0.39 and −0.34 GPa, which is a bulk modulus of 36.6 GPa. Each 1% of volume changes a by 0.26%, b by 0.63% and c by 0.12%.", "The r²SCAN+rVV10 gap changes by −7 meV when squeezed and by +6 meV when stretched, so dE/d ln V is 0.67 eV and dE/dP is −18.4 meV per GPa.", "The gap stays direct, so the least direct gap has nearly the same slope.", "In this method a strain lowers the structure's energy, so it is mechanically unstable, and these results are for it with its symmetry kept.", "A slope of under 1 eV in the volume is within the method's error, so even its sign is unsure.", "The remaining notes are on the crystal's structure and ground state.", "The crystal lies 5 meV per atom above another structure of this formula, a measured one (COD 1520546) in space group P2_1/m.", "In r²SCAN+rVV10, a gap as narrow as this crystal's is often half the real one, or less."]}, "run_times": {"this_property": ["r²SCAN+rVV10 relaxation in a fixed cell, 6 runs (8 atoms, 288 k-points): from 5 s (1 step) to 11 s (5 steps) on 16 vCPUs (AMD EPYC), summing to 46 s.", "r²SCAN+rVV10 single point with band energies, 3 runs (8 atoms, bands at 44 k-points): from 7 s (144 k-points) to 14 s (160 k-points) on 4 vCPUs (AMD EPYC), summing to 29 s.", "Together these used 14 vCPU-minutes."]}}